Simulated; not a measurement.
{"formula": "TmFe4B", "space_group": "P6/mmm", "property": "electric field gradients and quadrupole couplings", "method": {"name": "r²SCAN", "program": "our DFT code", "known_error": "In our tests on 74 crystals, none a known magnet or with a U, 83 quadrupole couplings lay typically 10% from the measured ones, but small ones can be far off, and in four salts with nearly degenerate d orbitals Fe's Mössbauer splittings were mostly 1.6 to 3 times too large."}, "notes": ["The gradients are for atoms at rest. Vzz is the tensor's principal value of largest size. A coupling is the size of eQVzz/h, for the isotope's tabulated quadrupole moment Q (Stone, IAEA, INDC(NDS)-0833, 2021). A site's number counts its element's sites in the structure's order.", "The gradients are those of the magnetic state, whose order, uneven filling of the orbitals or slight distortion can give a site a gradient or an asymmetry that the structure's symmetry forbids. Where it makes a site's atoms differ, the largest is given. An NQR line leaves out the hyperfine field of that order, which would split it.", "In our tests on five metals of lanthanides with 4f in the core, each relaxed in both codes, our DFT code's and VASP's gradients at atoms other than the lanthanide and Pt differed by up to a quarter, and small ones and their asymmetries by more.", "Any hyperfine field from the 4f moments of Tm is left out.", "The remaining notes are on the crystal's structure and ground state.", "Tm is calculated as trivalent, with its 4f electrons held in the core, so their moment and levels are left out. Its PAW file is pslibrary's, regenerated with an added f projector that was set by agreement with VASP.", "r²SCAN puts the magnetic metals Cr, Fe and Co too low in energy beside many of their compounds, so one that has been made can seem unstable, most of all where that element is among its competing phases.", "r²SCAN can give a metal moments that are too large, or that the real one lacks, and can choose the wrong order."], "caution": "Some of these results are doubtful; see the notes after them.", "structure": {"cell": {"a": 5.026, "c": 7.032}, "sites": [["Tm", "1a", 0, 0, 0], ["Tm", "1b", 0, 0, 0.5], ["Fe", "2c", "1/3", "2/3", 0], ["Fe", "6i", 0.5, 0, 0.285], ["B", "2d", "1/3", "2/3", 0.5]], "relaxed_in": "r²SCAN", "starting_structure": "a calculated one from the Materials Project"}, "values": {"sites": {"Tm1": {"Vzz_1e21_V_per_m2": null}, "Tm2": {"Vzz_1e21_V_per_m2": null}, "Fe1": {"Vzz_1e21_V_per_m2": -7.98, "asymmetry": 0.0}, "Fe2": {"Vzz_1e21_V_per_m2": -6.83, "asymmetry": 0.52}, "B": {"Vzz_1e21_V_per_m2": -0.69, "asymmetry": 0.0, "Vzz_axis": "along c", "isotope": "11B", "quadrupole_coupling_size_MHz": 0.678, "highest_NQR_line_MHz": 0.339}}}, "ground_state": {"method": "r²SCAN", "program": "our DFT code", "energy_above_hull_meV_per_atom": 21, "magnetic_order_without_4f_moments": "ferromagnetic"}, "notes_on_the_results": {"notes": ["In 10²¹ V/m², Vzz comes out as +12.4 (asymmetry 0.00) at Tm1 and +6.5 (asymmetry 0.00) at Tm2. That isn't given as a value, since the 4f electrons are frozen as a round shell, which leaves out their own gradient.", "By Löwdin's projections, B's p orbital along the axis of Vzz holds 1.04 electrons, and the two across it 0.93 each on average. These counts move charge from anions to cations, so they compare only between sites with like neighbours, and to about 0.03 electron. In our tests an imbalance of under 0.2 electron followed the gradient poorly.", "At Fe1 and Fe2, a coarser mesh of k-points may change the gradient by up to a quarter, or by 0.04 × 10²¹ V/m² where it is small."]}, "run_times": {"this_property": ["Our DFT code, r²SCAN single point with electric field gradients, 2 runs (12 atoms, spin-polarised): 18 s (700 k-points) and 32 s (1,521 k-points) on 16 vCPUs (AMD EPYC).", "Our DFT code, r²SCAN single point (12 atoms, 700 k-points, spin-polarised): 24 s on 16 vCPUs (AMD EPYC).", "Together these used 20 vCPU-minutes."]}}